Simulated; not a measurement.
{"formula": "VW3Cr2B4", "space_group": "Amm2", "property": "optical response and colour of a metal", "method": {"name": "r²SCAN", "program": "dft", "known_error": "In our tests on 21 metals, its reflectance near 633 nm missed the measured one by 4 percentage points in the median, but by 19 to 28 in copper, TiN and AuAl₂, and in an earlier test by 38 in VN."}, "notes": ["The spectrum is that of independent particles, without local fields or spin–orbit coupling. The free electrons' damping isn't calculated, but taken as 0.1 eV. The transitions between bands are smeared by 0.1 eV, and their lifetimes, which would smooth peaks and dips, are left out.", "A reflectance is a flat surface's at normal incidence, and the colour is that of its mirror reflection in daylight. They and ε are means over polarisations. The film is free-standing and has that mean ε, and the sunlight is AM1.5G. The sphere is far smaller than the wavelength, and a value for a range is a mean over photon energy.", "The lowest plasmon is taken as the first energy at which ε₁ rises through zero with an ε₂ under 2, or under 5 if that zero is sharp. The strongest peak of energy loss can lie far higher. Over 8 eV ε₁ often grazes zero, so the plasmon can be many eV wide, and another zero could have counted. Its energy hasn't been tested against measurement."], "values": {"unscreened_plasma_energy_of_free_electrons_eV": 4.59, "least_unscreened_plasma_energy_over_polarisations_eV": 4.04, "polarisation_of_plasmon_and_onset": "along b", "lowest_plasmon_eV": 9.74, "interband_onset_eV": null, "reflectance_percent": {"450 nm": 53, "550 nm": 55, "633 nm": 53, "650 nm": 55}, "permittivity_at_633_nm": {"ε1": 0.38, "ε2": 20}, "interband_ε2": {"0.5 eV": 92, "0.75 eV": 75, "1 eV": 54, "1.25 eV": 42, "1.5 eV": 28, "2 eV": 20, "3 eV": 17, "5 eV": 14}, "colour_CIELAB": {"L*": 79, "a*": -2, "b*": 1, "C*": 2}, "sunlight_absorbed_by_an_opaque_piece_percent": 38, "daylight_through_a_10_nm_film_percent": 20, "width_of_hyperbolic_range_eV": 0.0, "absorption_of_a_small_sphere_in_water_um2_per_um3": {"400 to 700 nm": 13, "700 to 1350 nm": 4.1}, "mean_interband_ε2_from_800_to_2500_nm": 57}, "structure": {"cell": {"a": 3.102, "b": 8.127, "c": 8.148}, "sites": [["V", "2a", 0, 0, 0], ["W", "2a", 0, 0, 0.353], ["W", "4d", 0, 0.1777, 0.6783], ["Cr", "4e", 0.5, 0.2474, 0.9278], ["B", "2b", 0.5, 0, 0.5622], ["B", "2b", 0.5, 0, 0.7973], ["B", "4e", 0.5, 0.1123, 0.1721]], "relaxed_in": "r²SCAN", "starting_structure": "a calculated one, made by putting other elements into a structure from the Materials Project or the Crystallography Open Database and relaxing it with the learned potential PET-OMat"}, "ground_state": {"method": "r²SCAN", "program": "dft", "energy_above_hull_meV_per_atom": 0, "magnetic_order": "none"}, "notes_on_the_results": {"notes": ["The free electrons' plasma energy is 4.59 eV (4.0 along a, 4.9 along b and 4.8 along c). The plasmon is given for light polarised along b, where the crystal conducts best. That polarisation's ε₁ first rises through zero at 1.97 eV, but with an ε₂ of 20 that is too damped to count as a plasmon. The lowest zero that is sharp, or has little loss, is the plasmon at 9.74 eV.", "For light polarised along b, the ε₂ of the transitions between bands is already over 1 at 0.3 eV, the lowest energy that is looked at, so no onset is given. A clear window, in which it stays under 1 just above the plasmon, is looked for only where the plasmon lies under 5 eV.", "At 633 nm, by axis, ε is 3.2 + 18i along a, −0.22 + 20i along b and −1.8 + 22i along c. Depending on the polarisation, it reflects 49% along a, 54% along b and 57% along c, a contrast of 7 points by the unrounded values.", "The absorption of a small sphere of it in water has no strong, clear peak between 0.5 and 5 eV, but rises to 37 μm² per μm³ by 5 eV. The sphere's plasmon needs ε₁ near −3.5 and a small ε₂.", "From 4.35 eV to 5.48 eV, ε₁ is negative for one polarisation and positive for another, and that is the widest of several such stretches. But to count as hyperbolic it has to be larger in size than ε₂ in both, and no such range is 0.05 eV wide. Within that stretch it comes nearest at 4.98 eV, where ε is 1.4 + 14i along a, −1.4 + 13i along b and −0.98 + 14i along c."]}, "run_times": {"this_property": ["r²SCAN single point with independent-particle optics (10 atoms, 576 k-points, 65 empty bands, k·p interpolation between the k-points): 75 min on 4 vCPUs (AMD EPYC)."]}}